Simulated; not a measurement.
{"formula": "TaW6Mo5", "space_group": "Immm", "property": "optical response and colour of a metal", "method": {"name": "r²SCAN", "program": "dft", "known_error": "In our tests on 21 metals, its reflectance near 633 nm missed the measured one by 4 percentage points in the median, but by 19 to 28 in copper, TiN and AuAl₂, and in an earlier test by 38 in VN."}, "notes": ["The spectrum is that of independent particles, without local fields or spin–orbit coupling. The free electrons' damping isn't calculated, but taken as 0.1 eV. The transitions between bands are smeared by 0.1 eV, and their lifetimes, which would smooth peaks and dips, are left out.", "A reflectance is a flat surface's at normal incidence, and the colour is that of its mirror reflection in daylight. They and ε are means over polarisations. The film is free-standing and has that mean ε, and the sunlight is AM1.5G. The sphere is far smaller than the wavelength, and a value for a range is a mean over photon energy.", "The lowest plasmon is taken as the first energy at which ε₁ rises through zero with an ε₂ under 2, or under 5 if that zero is sharp. The strongest peak of energy loss can lie far higher. Over 8 eV ε₁ often grazes zero, so the plasmon can be many eV wide, and another zero could have counted. Its energy hasn't been tested against measurement."], "values": {"unscreened_plasma_energy_of_free_electrons_eV": 6.24, "least_unscreened_plasma_energy_over_polarisations_eV": 5.94, "polarisation_of_plasmon_and_onset": "none, as they are those of the mean ε", "lowest_plasmon_eV": 15.51, "interband_onset_eV": null, "reflectance_percent": {"450 nm": 55, "550 nm": 56, "633 nm": 58, "650 nm": 58}, "permittivity_at_633_nm": {"ε1": 0.57, "ε2": 26}, "interband_ε2": {"0.5 eV": 53, "0.75 eV": 32, "1 eV": 27, "1.25 eV": 26, "1.5 eV": 29, "2 eV": 25, "3 eV": 24, "5 eV": 23}, "colour_CIELAB": {"L*": 80, "a*": 1, "b*": 1, "C*": 1}, "sunlight_absorbed_by_an_opaque_piece_percent": 36, "daylight_through_a_10_nm_film_percent": 17, "width_of_hyperbolic_range_eV": 0.0, "absorption_of_a_small_sphere_in_water_um2_per_um3": {"400 to 700 nm": 10, "700 to 1350 nm": 4.5}, "mean_interband_ε2_from_800_to_2500_nm": 31}, "structure": {"cell": {"a": 4.486, "b": 6.336, "c": 13.452}, "sites": [["Ta", "2a", 0, 0, 0], ["W", "4h", 0, 0.247, 0.5], ["W", "8l", 0, 0.2514, 0.168], ["Mo", "2d", 0.5, 0, 0.5], ["Mo", "4i", 0, 0, 0.3332], ["Mo", "4j", 0.5, 0, 0.167]], "relaxed_in": "r²SCAN", "starting_structure": "a calculated one from the Alexandria database"}, "ground_state": {"method": "r²SCAN", "program": "dft", "energy_above_hull_meV_per_atom": 21, "magnetic_order": "none"}, "notes_on_the_results": {"notes": ["The free electrons' plasma energy is 6.24 eV (6.5 along a, 6.3 along b and 5.9 along c). The mean ε₁ first rises through zero at 1.90 eV, but with an ε₂ of 27 that is too damped to count as a plasmon. The lowest zero that is sharp, or has little loss, is the plasmon at 15.51 eV.", "Up to 8 eV, the mean ε₂ of the transitions between bands has a local peak of 24 at 5.2 eV. It is already over 1 at 0.3 eV, the lowest energy that is looked at, so no onset is given. A clear window, in which it stays under 1 just above the plasmon, is looked for only where the plasmon lies under 5 eV.", "The absorption of a small sphere of it in water has no strong, clear peak between 0.5 and 5 eV, but rises to 23 μm² per μm³ by 5 eV. The sphere's plasmon needs ε₁ near −3.5 and a small ε₂.", "From 3.03 eV to 3.11 eV, ε₁ is negative for one polarisation and positive for another. But to count as hyperbolic it has to be larger in size than ε₂ in both, and no such range is 0.05 eV wide. Within that stretch it comes nearest at 3.08 eV, where ε is 0.38 + 24i along a, −0.42 + 23i along b and −0.19 + 23i along c."]}, "run_times": {"this_property": ["r²SCAN single point with independent-particle optics (12 atoms, 320 k-points, 160-point k-mesh for the optics, 202 bands, k·p interpolation between the k-points): 3.7 min on 4 vCPUs (AMD EPYC)."]}}